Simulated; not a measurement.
{"formula": "MgTi4S8", "space_group": "R-3m", "property": "relaxed structure and formation energy", "method": {"name": "r²SCAN", "program": "dft", "known_error": "On compounds other than oxides and halides in our tests, it missed measured formation enthalpies by 0.06 eV per atom and volumes by 1.6% on average. Its competing phases and elements may have used any of our builds. Put on one zero, their energies agreed within 0.13 meV per atom in nine of ten, but about one magnetic run in fifty ended in another state."}, "notes": ["A learned potential took the relaxation's first steps, and DFT finished it. No distortion of lower symmetry was looked for, except any that an order of spins or orbitals brings, so the crystal may be unstable against one.", "The hull is built from a list of measured and predicted phases of these elements, in the same method. Most of those were relaxed by a learned potential and then loosely by DFT, which in a few left the potential's cell as it was.", "In our tests the cohesive energies of 22 transition metals missed by 0.4 eV per atom on average, and a compound carries its elements' errors in proportion.", "The states at the Fermi level are averaged over about 0.1 eV.", "A label such as Ti1 counts that element's sites, in the structure's order.", "The formation energy is relative to hcp Mg, ω-Ti (lower in r²SCAN than its usual form) and orthorhombic S₈.", "The relaxed crystal is itself among the listed phases, one from the Materials Project.", "Without a U, r²SCAN can turn an insulating sulfide or selenide with moments into a metal, as r²SCAN did GaV₄S₈ in our tests, though most such metals had no gap in HSE06 either.", "r²SCAN can give a metal moments that are too large, or that the real one lacks, and can choose the wrong order."], "structure": {"cell": {"a": 7.049, "c": 17.155}, "sites": [["Mg", "3a", 0, 0, 0], ["Ti", "3b", 0, 0, 0.5], ["Ti", "9e", 0.5, 0, 0], ["S", "6c", 0, 0, 0.255], ["S", "18h", 0.1621, 0.8379, 0.5839]], "relaxed_in": "r²SCAN", "before_relaxation": {"source": "a calculated one from the Alexandria database", "space_group": "R-3m", "cell": {"a": 7.045, "c": 17.156}, "sites": [["Mg", "3a", 0, 0, 0], ["Ti", "3b", 0, 0, 0.5], ["Ti", "9e", 0.5, 0, 0], ["S", "6c", 0, 0, 0.2545], ["S", "18h", 0.1625, 0.8375, 0.5832]]}}, "values": {"formation_energy_eV_per_atom": -1.556, "energy_above_hull_meV_per_atom": 28, "cohesive_energy_eV_per_atom": 4.95, "band_gap_eV": 0.0, "states_at_fermi_level_per_eV_per_atom": 0.4, "unenhanced_sommerfeld_coefficient_mJ_per_K2_per_mol_of_atoms": 0.94, "density_g_per_cm3": 3.19, "volume_Å3_per_atom": 18.93, "magnetic_order": "ferromagnetic", "kind_of_order_is_decided_in_this_method": true, "net_moment_μB_per_formula_unit": 1.37, "dimensions_of_bonding": 3, "is_polar": false, "nearest_neighbours_Å": {"Ti–S": 2.44, "Mg–S": 2.53}, "neighbours": {"Mg": "6 S at 2.53 Å [MgS₆ octahedron]", "Ti1": "6 S at 2.45 Å [TiS₆ octahedron]", "Ti2": "6 S (2 at 2.44 and 4 at 2.46 Å) [TiS₆ octahedron]", "S1": "3 Ti at 2.44 Å", "S2": "3 Ti (1 at 2.45 and 2 at 2.46 Å) and 1 Mg at 2.53 Å"}, "shortest_distances_of_other_pairs_Å": {"Ti–Ti": 3.51, "Mg–Ti": 3.52}, "lowest_mixture_of_other_formulas": [{"formula": "MgTi8S16", "space_group": "P-3m1", "share_of_atoms": 0.641, "formation_energy_eV_per_atom": -1.547, "structure_is_by_analogy": true}, {"formula": "Ti2S3", "space_group": "Cc", "share_of_atoms": 0.256, "formation_energy_eV_per_atom": -1.641, "structure_is_by_analogy": true}, {"formula": "MgS", "space_group": "Fm-3m", "share_of_atoms": 0.103, "formation_energy_eV_per_atom": -1.677, "structure_is_from": "the Materials Project"}], "energy_above_that_mixture_meV_per_atom": 28}, "notes_on_the_results": {"notes": ["Through its 6 S, Mg shares edges with 6 Ti, and corners with 6 Ti. Through its 6 S, Ti1 shares edges with 6 Ti, and corners with 6 Mg. Through its 6 S, Ti2 shares edges with 2 Mg and 6 Ti.", "Another structure of this formula, one from Alexandria in space group C2/m, lies 27 meV per atom below the crystal. That structure has a formation energy of −1.583 eV per atom and 19.3 Å³ per atom, and is listed with 13 atoms in its primitive cell. On its own mesh of k-points, that structure's gap is zero in r²SCAN."]}, "run_times": {"relaxation_and_ground_state": ["The learned potential PET-MAD, first guess at the structure, which DFT may not use (13 atoms): 9 s on 4 vCPUs (Intel Xeon).", "r²SCAN single point, 5 runs (13 atoms): from 11 s (5×5×5 k-mesh, light settings) to 20 s (5×5×5 k-mesh, spin-polarised, light settings) on 4 vCPUs (Intel Xeon), summing to 75 s.", "r²SCAN single point, 9 runs (spin-polarised): from 5 s to 21 s (both of those: 26 atoms, 64 k-points, light settings) on 16 vCPUs, summing to 86 s.", "r²SCAN relaxation (13 atoms, 196 k-points, spin-polarised, 5 steps): 9 s on 16 vCPUs (AMD EPYC).", "r²SCAN single point, 2 runs (26 atoms, 256 k-points, spin-polarised): 1.7 to 2.9 min each on 16 vCPUs (Intel Xeon).", "r²SCAN single point with band energies (13 atoms, 8×8×8 k-mesh, bands at 111 k-points, spin-polarised): 10 s on 16 vCPUs (AMD EPYC).", "Together these used 1.8 vCPU-hours."]}}